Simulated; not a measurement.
{"formula": "La3Ag2Au", "space_group": "Cmmm", "property": "Mössbauer parameters", "of": {"nucleus": "197Au"}, "method": {"name": "r²SCAN", "program": "dft", "known_error": "Those of linear gold(I) were 11 to 38% too small, and those of square-planar gold(III) up to 1.9 mm/s off, most of all where the measured one is near zero."}, "notes": ["Spin–orbit coupling is left out, which can move the gradients at and beside Au. In our tests it moved some heavy elements' by next to nothing, and Bi's in Bi₂Se₃ by over half.", "The line was fitted to shifts from −1.47 to +2.45 mm/s, so one outside that range may be further off."], "values": {"sites": {"Au": {"isomer_shift_mm_per_s": null, "quadrupole_splitting_mm_per_s": -0.59, "Vzz_1e21_V_per_m2": -5.35, "asymmetry": 0.52, "Vzz_axis": "along a"}}}, "structure": {"cell": {"a": 5.334, "b": 16.113, "c": 3.828}, "sites": [["La", "2a", 0, 0, 0], ["La", "4i", 0, 0.3397, 0], ["Ag", "4j", 0, 0.1759, 0.5], ["Au", "2c", 0.5, 0, 0.5]], "relaxed_in": "r²SCAN", "starting_structure": "a calculated one from the Alexandria database"}, "ground_state": {"method": "r²SCAN", "program": "dft", "energy_above_hull_meV_per_atom": 21, "magnetic_order": "none"}, "notes_on_the_results": {"notes": ["The parameters are for atoms at rest. Velocities are for the γ ray of 77.3 keV. The splitting has the sign of eQVzz, for the ground level's tabulated quadrupole moment Q of +547 mb (Stone, IAEA, INDC(NDS)-0833, 2021).", "At Au the isomer shift comes out as +6.76 mm/s.", "By Löwdin's projections in the DFT code, Au's d orbitals hold 9.57 electrons, and dxy + dx²−y² − (dxz + dyz)/2 − dz² is −0.01, with z along the axis of Vzz. These counts move charge from anions to cations, so they compare only between sites with like neighbours, and to about 0.03 electron. A positive imbalance makes Vzz more positive, but uneven p orbitals, which aren't counted, often outweigh it.", "The isomer shift is against a source in Pt, from the density at the nucleus by a straight line that is fitted to the measured shifts of 12 sites. It misses those by nearly a fifth of their range, so the shift isn't given as a value."]}, "run_times": {"this_property": ["r²SCAN single point with electric field gradients (6 atoms, 2,250 k-points): 2.7 min on 4 vCPUs (Intel Xeon).", "r²SCAN single point with electric field gradients on a coarser k-mesh as a check (6 atoms, 1,188 k-points): 31 s on 4 vCPUs (Intel Xeon).", "r²SCAN single point (6 atoms, 486 k-points): 19 s on 4 vCPUs (AMD EPYC).", "Together these used 14 vCPU-minutes."]}}